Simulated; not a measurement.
{"material": "amorphous Zr₆₄Y₃₆ oxide", "nominal_atomic_percent": {"O": 64.54, "Y": 12.77, "Zr": 22.7}, "how_its_cells_were_made": "The learned potential PET-MAD-S 1.6 cooled 6 melts of about 100 atoms (starting temperature 3800 to 4500 K) at 92 to 290 K/ps, with its pressure corrected to DFT's, to 45% of their starting temperature, and then to 300 K in a few ps. VASP, in r²SCAN+rVV10 without spin, then relaxed each glass's atoms and volume at 0 K. Springs kept the hot anions from pairing. So fast a quench leaves more disorder than a real glass has, and the composition may really crystallise or unmix.", "cell": "Number 5 of 6. One cell's values scatter about the glass's.", "atoms_in_the_cell": {"O": 67, "Y": 14, "Zr": 23}, "structure": {"method": "A learned potential's quench, last relaxed in r²SCAN+rVV10 by our DFT code.", "cubic_cell_side_angstrom": 11.215, "positions_angstrom": {"O": [[7.43, 3.42, 0.3], [1.91, 2.53, 10.7], [8.96, 7.02, 3.96], [4.02, 4.12, 5.32], [7.58, 4.49, 7.24], [1.33, 2.47, 6.89], [5.79, 5.1, 9.74], [5.22, 0.37, 1.17], [8.21, 10.55, 7.71], [7.72, 1.62, 9.19], [9.49, 9.5, 5.68], [8.24, 9.46, 2.06], [1.11, 8.36, 0.02], [1.63, 2.68, 4.06], [4.9, 10.6, 4.04], [6.58, 2.43, 4.11], [10.03, 1.18, 7.63], [9.46, 9.22, 9.59], [10.78, 7.14, 6.42], [0.13, 7.54, 8.92], [1.55, 0.72, 1.92], [2.58, 10.9, 7.84], [3.8, 5.78, 0.28], [3.23, 9.09, 1.89], [0.91, 7.9, 3.2], [11.18, 4.85, 10.28], [6.88, 6.22, 1.19], [2.94, 8.36, 5.52], [4.44, 7.11, 3.42], [10.64, 10.68, 0.48], [6.63, 8.4, 4.26], [8.07, 11.06, 11.09], [2.77, 3.57, 1.52], [8.14, 7.19, 7.29], [2.58, 11.12, 11.02], [7.66, 1.82, 6.57], [6.21, 7.54, 9.14], [4.1, 1.78, 2.96], [4.94, 2.71, 0.06], [9.84, 7.5, 1.23], [5.02, 1.42, 6.66], [10.13, 1.7, 4.92], [7.71, 4.6, 4.51], [5.48, 10.01, 7.03], [10.29, 1.72, 2.23], [0.21, 9.71, 7.34], [0.97, 5.85, 1.09], [10.4, 4.19, 7.05], [3.49, 8.4, 9.76], [0.35, 0.11, 9.36], [4.14, 6.76, 7.45], [1.82, 5.42, 6.32], [8.87, 6.63, 10.14], [5.66, 6.14, 5.55], [10.51, 4.55, 4.4], [7.58, 1.38, 1.88], [2.35, 5.44, 3.74], [1.38, 11.12, 5.26], [2.47, 5.4, 9.29], [10.08, 1.96, 10.59], [10.6, 10.42, 3.24], [5.82, 8.81, 1.07], [5.22, 4.53, 2.59], [8.73, 4.21, 9.39], [7.84, 11.12, 4.21], [5.55, 0.24, 9.71], [9.54, 4.48, 1.81]], "Y": [[4.48, 9.93, 10.94], [2.71, 6.88, 2.06], [6.01, 7.93, 6.88], [1.01, 9.61, 1.75], [6.07, 3.54, 5.86], [9.1, 5.67, 5.82], [8.8, 3.06, 3.4], [6.59, 6.14, 3.49], [0.62, 5.61, 8.08], [7.83, 8.11, 0.3], [10.71, 6.12, 2.83], [0.81, 8.78, 5.28], [3.77, 10.84, 5.98], [1.56, 9.37, 9.26]], "Zr": [[0.68, 1.02, 11.14], [7.5, 5.86, 8.9], [8.92, 0.32, 5.89], [9.34, 0.01, 9.49], [3.57, 6.29, 5.44], [10.91, 6.97, 10.9], [0.92, 0.6, 7.3], [4.99, 8.95, 2.89], [9.78, 8.52, 7.67], [9.16, 0.02, 1.73], [6.3, 0.47, 7.85], [6.01, 0.88, 3.17], [0.87, 3.85, 5.51], [3.49, 3.69, 3.44], [4.24, 6.57, 9.42], [8.89, 2.94, 7.87], [8.5, 8.98, 3.96], [5.72, 4.67, 0.6], [3.46, 1.62, 0.99], [0.46, 1.04, 3.65], [2.01, 4.54, 11.06], [9.46, 3.77, 11.19], [6.66, 1.48, 11.09]]}}, "density": {"method": "The volume that VASP's r²SCAN+rVV10 gave after the learned potential's quench.", "known_error": "It was 4% from the measured density (root mean square) in 45 oxide glasses and dense films.", "g_per_cm3": 5.2}, "thermal_conductivity": {"method": "Calculated by the harmonic theory of Allen and Feldman, in r²SCAN+rVV10 without spin, by our plane-wave PAW DFT code. That relaxed the cell's atoms again at its volume, to 0.003 eV/Å, and found its force constants by perturbation theory, at 500 eV and Γ. They were interpolated to 4×4×4 wavevectors, with the long-ranged forces of the Born charges. A mode's diffusivity sums its couplings to the others by the heat flux, and we gave that sum's delta function a Gaussian's standard deviation of 1 meV, which is four spacings of the lower half of the modes. The modes have Bose–Einstein statistics, and the structure is frozen at every temperature. Anharmonicity, the long free paths of sound waves, any electrons' heat and a film's interfaces are left out.", "known_error": "It usually reads low, and it failed its check on films. For about 55 bulk oxide glasses at room temperature, it gave a median 0.8 of the measured value, and 0.65 to 1.1 for eight in ten. About a quarter of those were measured as diffusivities, which we multiplied by our own heat capacities. For 19 oxide and nitride films the median was 0.8 too, but that range was 0.5 to 1.6, and it predicted the changes between one laboratory's films no better than assuming none. In–Zn and In–Ga–Zn oxides read 0.45 to 0.75, and no oxide of Hf or Zr could be checked. Other temperatures are nearly unchecked, and the cold values can be much lower still, as Si₃N₄'s was at 100 K.", "cautions": ["Some of these results are doubtful; see the notes after them."], "at_300_k_w_per_m_k": 0.939, "along_x_y_and_z_at_300_k_w_per_m_k": [0.912, 0.939, 0.966], "by_temperature_w_per_m_k": {"100 K": 0.478, "150 K": 0.668, "200 K": 0.796, "250 K": 0.881, "300 K": 0.939, "400 K": 1.01, "500 K": 1.05, "600 K": 1.07}, "notes_on_the_results": {"cautions": ["In this cell, the Bragg reflections are near or over our limit for a glass, so there may be some crystalline order."]}}, "dielectric_response": {"method": "Perturbation theory in r²SCAN+rVV10 by our DFT code, on a shifted 2×2×2 mesh, with the ions' part from the harmonic modes at Γ. One soft mode can dominate that part in a cell.", "known_error": "These weren't themselves checked against measurements. In 356 oxide cells both constants were a median 2% above those of a method in VASP, whose static constant erred by about 25% against measured oxides. That one was 1.6 to 1.8 times too high for five of nine films with much La or Zr, and only 0.4 to 0.6 of the four highest measured constants, those of Nb₂O₅, SrTa₂O₆, LaLuO₃ and a bismuth borate.", "electronic_dielectric_constant": 4.27, "static_dielectric_constant": 21.1, "mean_born_charges_e": {"O": -2.51, "Y": 3.9, "Zr": 4.95}}, "notes_on_the_results": {"remarks": ["4 of the 6 melts showed Bragg peaks at first, and ended amorphous only when cooled again, faster."]}, "run_times": ["r²SCAN+rVV10 relaxation, perturbation theory with a field and Allen–Feldman sums in our DFT code (104 atoms): 616 s on 16 vCPUs (AMD EPYC)."]}